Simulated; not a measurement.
{"step": "(CH3)3CNH2* → CH3C(CH2)(CH3)NH2* + H*", "face": "TiN(100)", "about": "Part of a network of reactions for the thermal atomic layer deposition of TiN on itself. The slab was cut from the crystal at rev-vdW-DF2's lattice (a = 4.230 Å), and is 6.4 Å thick, with its lowest 50% of atoms held and N and Ti outermost. In rev-vdW-DF2 it had the lowest surface energy of 6 endings with the film's own formula, of 6 low-index faces that aren't polar, each in its smallest cell. In rev-vdW-DF2's tests of this slab with Cl, CO and an adatom, a finer k-mesh than the energies' moved an energy of adsorption by up to 0.03 eV (1.4%), a wider cell (where the site was the same) by 0.010 eV (0.5%), and more held layers by 0.12 eV (6.2%), where the percentages are of those energies' mean size. Its low work function can bring the program's warning of density in the vacuum, but 7.5 Å more vacuum moved the energies of NH₃, NH₂ and Br by under 0.001 eV (0.1% of their binding). Vibrations are taken on a rigid slab, so by the reduced mass the stretch of a bond to one of its N, other than H's, can be a quarter or more too low.", "method": "Plane-wave PAW DFT in our DFT code. rev-vdW-DF2 made the structures and vibrations, from starts that learned potentials proposed, and r²SCAN+rVV10, optB88-vdW and RPBE are single points on those structures. optB88-vdW is close kin to rev-vdW-DF2, so their agreement shows little, and RPBE has no dispersion, so it binds large fragments too weakly. A star marks what is adsorbed. Each fragment is alone in its cell on a clean face, where a film that grows is crowded and rough. Energies are electronic, with no zero-point energy unless they say so. The slab is Ti48N48, with its lowest 48 atoms held, in a cell of 1.07 nm² by 25 Å, with a dipole correction. Its k-mesh is 2×2 shifted for structures and 3×3 for energies, which are extrapolated from a Gaussian smearing of 0.2 eV. Each energy had a search for lower electronic states. rev-vdW-DF2's also tested for a magnet, and the other methods have spin only where it found one. Wavenumbers are with the slab held still, so by the reduced mass the stretch of a bond to one of its atoms is too low, by up to about half where that atom is much the lighter. Reactants and products are each at their lowest found, and apart, from runs that aren't among those timed here. Free molecules and solids were relaxed in rev-vdW-DF2 too, in cells and meshes of their own, and each method has one cutoff for them and the slab. Atoms count as bonded within 1.22 times the sum of their covalent radii plus 0.1 Å, and hollows of different stacking aren't told apart.", "search": "The learned potential PET-MAD began 18 scans and 40 guesses with the bonds half made, and refined the lowest, which it also tried at 24 other places. Another learned potential climbed from 32 copies of the lowest tops. DFT tried 2 of the lowest paths, and a lower one may exist. Moves between sites and conformers are taken to be faster than the step. One calculator jumped between all these structures, which is the likely cause of any warning on its trajectory's energy.", "known_errors": ["Against 15 barriers of small molecules on Ru, Rh, Ir and NiAl, derived from measurements (three are those of functionals that match molecular beams, one of them RPBE), the mean absolute error was 0.41 eV (46% of the mean size) in rev-vdW-DF2, 0.50 (55%) in r²SCAN+rVV10, 0.35 (39%) in optB88-vdW and 0.16 (18%) in RPBE. On average rev-vdW-DF2 put the 7 from the gas 0.56 eV (77%) too low, the 5 splittings on the surface 0.29 eV (31%) too low and the 3 recombinations 0.28 eV (22%) too high. In rev-vdW-DF2, 29 differences between them of over 0.2 eV (0.87 on average) were 58% off, and 86% had the right sign. So rev-vdW-DF2 missed our pass mark (0.2 eV and 25%, with differences under 50% off and 85% right in sign). RPBE met it. Trends between faces are barely tested. No measured case had a halogen, a precursor or a large ligand, or was on Mo or a silicide.", "A random 162 steps were searched again on PET-MAD alone, about three times as hard and from another seed. In rev-vdW-DF2 its top was over 0.1 eV lower (about 14% of a typical barrier) in 24, and that much higher in 11. Only 10 of the lower ones were converged saddles that lead to the products, and those were at most 0.5 eV lower.", "As a test of the program alone, VASP made r²SCAN+rVV10 single points on the same structures for 1099 steps of smaller fragments without spin. Its barriers differed from our DFT code's by a mean 0.004 eV (0.6% of their mean size), and by at most 0.03."], "outcome": "The top is a saddle that was converged on DFT's forces, with a negative curvature along its mode. DFT relaxations from its two sides gave the structures before and after it. Those could stop at 0.05 eV/Å, so either may be a shelf and no true minimum.", "top_above_the_reactants_eV": {"rev-vdW-DF2": 1.36, "r²SCAN+rVV10": 1.35, "optB88-vdW": 1.42, "RPBE": 1.6, "range": "0.25 eV, 17% of their mean size (0.07 eV without RPBE)"}, "top_above_the_free_molecule_eV": {"rev-vdW-DF2": 0.29, "r²SCAN+rVV10": 0.14, "optB88-vdW": 0.23, "RPBE": 1.5, "range": "1.36 eV, 252% of their mean size (0.15 eV without RPBE)", "signs": "agree"}, "reaction_energy_eV": {"rev-vdW-DF2": 0.9, "r²SCAN+rVV10": 0.66, "optB88-vdW": 0.79, "RPBE": 1.0, "range": "0.34 eV, 41% of their mean size (0.24 eV without RPBE)", "signs": "agree"}, "rates": {"about": "By transition-state theory, at kT/h over the highest in free energy of the top and the two sides, with no tunnelling, diffusion or count of equivalent paths. Where two fragments meet, a constant is per site, and is to be multiplied by both coverages. The adsorbate's atoms vibrate harmonically on a rigid slab, with imaginary modes and those under 50 cm⁻¹ raised to that, which understates the entropy of what is loosely bound.", "°C": [200, 300, 400], "forward": {"rev-vdW-DF2_zero_point_change_to_the_top_eV": -0.15, "rev-vdW-DF2_prefactor_over_the_top_at_300_°C_per_s": "5.4e+11", "log10_rate_constant_per_s": {"rev-vdW-DF2": [-1.2, 1.1, 2.7], "r²SCAN+rVV10": [-1.1, 1.2, 2.8], "optB88-vdW": [-1.9, 0.5, 2.2], "RPBE": [-3.7, -1.0, 0.9], "range": [2.6, 2.2, 1.9], "range_without_RPBE": [0.8, 0.7, 0.6]}}, "backward": {"rev-vdW-DF2_zero_point_change_to_the_top_eV": 0.03, "rev-vdW-DF2_prefactor_over_the_top_at_300_°C_per_s": "4.6e+12", "log10_rate_constant_per_s": {"rev-vdW-DF2": [7.4, 8.3, 9.0], "r²SCAN+rVV10": [5.0, 6.3, 7.2], "optB88-vdW": [5.6, 6.8, 7.7], "RPBE": [5.9, 7.1, 7.9], "range": [2.4, 2.0, 1.8], "range_without_RPBE": [2.4, 2.0, 1.8]}}, "from_the_gas": {"about": "Of an ideal gas that is trapped at every collision, and then either leaves or takes this step, on 15 sites a nm².", "collisions_per_site_and_s_at_10_Pa": [9400.0, 8600.0, 7900.0], "log10_chance_per_collision": {"rev-vdW-DF2": [-7.8, -7.3, -6.9], "r²SCAN+rVV10": [-6.2, -6.0, -5.8], "optB88-vdW": [-7.2, -6.8, -6.5], "RPBE": [-20.7, -17.9, -16.0], "range": [14.5, 11.9, 10.2], "range_without_RPBE": [1.6, 1.3, 1.1]}}}, "in_rev-vdW-DF2": {"apart": {"(CH3)3CNH2*": "N to 1 Ti", "CH3C(CH2)(CH3)NH2*": "C to 1 Ti; N to 1 Ti", "H*": "H to 1 Ti"}, "along_the_path": {"before": {"eV_against_the_top_on_the_structures_mesh": -1.35, "parting_C6–H9_Å": 1.1, "bonded": "N to 1 Ti"}, "top": {"eV_against_the_top_on_the_structures_mesh": 0.0, "parting_C6–H9_Å": 1.58, "bonded": "C to 1 Ti; H to 1 N and 1 Ti; N to 1 Ti"}, "after": {"eV_against_the_top_on_the_structures_mesh": -0.07, "parting_C6–H9_Å": 1.93, "bonded": "C to 1 Ti; H to 1 N and 1 Ti; N to 1 Ti"}}, "at_the_top": {"bonds_to_the_slab_Å": {"C6–Ti(s)": [2.42], "H9–N(s)": [1.2], "H9–Ti(s)": [1.95], "N14–Ti(s)": [2.29]}, "own_bonds_Å": {"C1–C5": 1.54, "C5–C6": 1.54, "C5–C10": 1.53, "C5–N14": 1.52}, "bader_charge_e": -0.12, "bader_charges_e": {"C1": 0.02, "C5": 0.31, "C6": -0.35, "C10": 0.01, "N14": -1.0}, "work_function_eV": {"clean": 3.17, "with_it": 2.82}, "d_band_centre_of_the_bonded_atoms_when_clean_eV": 0.79, "largest_move_of_a_slab_atom_Å": 0.13, "wavenumbers_cm-1": "770i 68 86 122 148 192 230 259 311 361 376 400 493 528 547 685 738 849 898 928 958 978 995 1051 1060 1128 1148 1215 1290 1336 1359 1390 1426 1431 1445 1456 1571 1602 2898 2919 2925 2946 2982 2992 3008 3018 3309 3378", "structure_Å": "C1 0.00 0.00 4.39; H2 -0.84 0.33 5.02; H3 0.54 -0.80 4.93; H4 0.68 0.85 4.27; C5 -0.52 -0.48 3.03; C6 -1.25 0.65 2.29; H7 -2.33 0.57 2.46; H8 -0.96 1.64 2.70; H9 -0.29 0.89 1.05; C10 -1.43 -1.69 3.24; H11 -1.81 -2.06 2.28; H12 -2.28 -1.42 3.88; H13 -0.89 -2.52 3.74; N14 0.68 -0.96 2.22; H15 1.00 -1.86 2.60; H16 1.46 -0.31 2.37; Ti(s) -1.87 0.57 -0.05; N(s) 0.32 1.04 0.03; Ti(s) 0.71 -1.14 -0.06"}}, "notes": ["No barrier was sought between the gas and its adsorbed state."], "run_times": ["a search for a fragment's poses with the learned potential PET-MAD (112 atoms): 554 s on 16 vCPUs (AMD EPYC).", "a search for a step's saddles with the learned potential PET-MAD (112 atoms): 1,542 s on 16 vCPUs (Intel Xeon).", "rev-vdW-DF2 search for a saddle and its ends in our DFT code, with the learned potential PET-MAD choosing the steps (112 atoms): 523 s on 16 vCPUs (AMD EPYC).", "rev-vdW-DF2 relaxation of a slab in our DFT code (96 atoms): 72 s on 16 vCPUs (Intel Xeon).", "rev-vdW-DF2 single point on a slab in our DFT code, with a search for lower electronic states, 3 runs (96 to 112 atoms): 53 to 708 s each on 16 vCPUs (AMD EPYC, Intel Xeon).", "r²SCAN+rVV10 single point on a slab in our DFT code, with a search for lower electronic states, 2 runs (96 to 112 atoms): 141 to 337 s each on 16 vCPUs (AMD EPYC).", "optB88-vdW single point on a slab in our DFT code, with a search for lower electronic states, 2 runs (96 to 112 atoms): 53 to 93 s each on 16 vCPUs (AMD EPYC).", "RPBE single point on a slab in our DFT code, with a search for lower electronic states, 2 runs (96 to 112 atoms): 68 to 125 s each on 16 vCPUs (AMD EPYC, Intel Xeon).", "searches for saddles and their ends with a learned potential, and not DFT (112 atoms): 11 s on one shared H100.", "rev-vdW-DF2 force constants of an adsorbate by finite differences in our DFT code, 3 runs (112 atoms): 711 to 1,140 s each on 16 vCPUs (AMD EPYC, Intel Xeon)."]}